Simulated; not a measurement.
{"formula": "LiF", "space_group": "Fm-3m", "property": "effective masses", "method": {"name": "r²SCAN without spin–orbit coupling or phonons, as the bare bands' conductivity masses, averaged over each edge's carriers at 300 K", "program": "The DFT code and BoltzTraP2 26.3.1", "known_error": "We have no test on bands as narrow as its holes', whose masses depend strongly on the functional, and whose real carriers often hop as small polarons, while in our tests the electrons' masses of 12 semiconductors were 8% off HSE06's."}, "notes": ["The distance to the next band is the least at one k-point, among the states within 0.1 eV of the edge.", "Spin–orbit coupling splits a degenerate valence top, and in our tests on nine cubic crystals made the holes' density-of-states mass 1.8 times lighter.", "The remaining notes are on the crystal's structure and ground state.", "The gap of a halide in r²SCAN is typically 25 to 35% too narrow, by our tests."], "caution": "The crystal's structure or ground state is in some doubt; see the notes after the results.", "structure": {"cell": {"a": 3.99}, "sites": [["Li", "4a", 0, 0, 0], ["F", "4b", 0.5, 0.5, 0.5]], "relaxed_in": "r²SCAN", "starting_structure": "a measured one from the Crystallography Open Database"}, "values": {"electron_mass_mₑ": 0.9, "electron_density_of_states_mass_mₑ": 0.89, "effective_density_of_conduction_states_at_300_K_per_cm3": 2.1e+19, "conduction_bottom_at": "Γ", "distance_to_the_next_conduction_band_eV": "over 5", "hole_mass_mₑ": 3.5, "hole_density_of_states_mass_mₑ": 19, "effective_density_of_valence_states_at_300_K_per_cm3": 2.1e+21, "valence_top_at": "Γ", "distance_to_the_next_valence_band_eV": 0.0}, "ground_state": {"method": "r²SCAN", "program": "dft", "energy_above_hull_meV_per_atom": 0, "magnetic_order": "none"}, "notes_on_the_results": {"notes": ["Electrons, whose edge lies at Γ: 0.90 mₑ in all directions. Their density-of-states mass, with all bands and valleys, is 0.89 mₑ. At the edge's own wavevector, the next band lies 15.59 eV higher. Among the states within 0.1 eV of the edge, that vertical distance falls to about 13.92 eV.", "Three bands meet at the valence top.", "The remaining notes are on the crystal's structure and ground state.", "Learned potentials relaxed some other structures of this formula and put them higher, and DFT didn't calculate them, so one may still be lower."]}, "run_times": {"this_property": ["r²SCAN single point with band energies, 6 runs (2 atoms, 8×8×8 k-mesh): from 4 s (bands at 247 k-points) to 5 s (bands at 237 k-points) on 4 vCPUs (AMD EPYC), summing to 26 s.", "BoltzTraP2, band interpolation and Boltzmann transport (2 atoms, 4 bands, 576 irreducible k-points): 31 s on 4 vCPUs (AMD EPYC).", "Together these used 3.8 vCPU-minutes."]}}